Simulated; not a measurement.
{"material": "amorphous SiO₂/largely crystalline HfO₂ with an oxide layer of 75% Tm and 25% In", "family": "dipole layers between amorphous silica and largely crystalline hafnia", "design": {"dopant": "Tm", "codopant": "In", "share": 25}, "added_cations_1e14_per_cm2": {"In": 1.81, "Tm": 5.44}, "method": "Learned potentials made this structure. NEP89 quenched the two films, and PET-MAD relaxed them, and then, with every mass set to 25 u, melted the middle of the stack at 5000 K, held it at 3200 K for 4.5 ps, cooled it to 1400 K in 9 ps and then to 100 K, and relaxed it. r²SCAN in our DFT code at 500 eV (PAW, Γ point, dipole correction) then relaxed it for up to 12 steps, towards 0.12 eV/Å. Atoms tagged 0 stayed where the potentials put them, and those tagged 2 moved as one body. The undoped stacks' and crystalline oxides' values were calculated beforehand in our DFT code, with the same PAW files. A threshold shift is the vacuum step of a blank, which is the same stack with a layer of HfO₂, less this stack's. The learned potential is poor for open 4f shells, so it melted Lu in place of Tm, and only the DFT relaxation tells the two apart. There Tm is trivalent, with its 4f electrons held in the core, so their levels are left out of the gap.", "check_against_measurements": "This method missed its check: for six elements, differences between mean shifts were 0.32 V off, where 0.25 was allowed and predicting no change gives 0.44. That supports a large change's direction, and not its size. The other quantities are unchecked. No measured shift was compared for In. No measured shift was compared for Tm.", "limits": "There is no silicon channel, gate metal or fixed charge, and the layer was put at the interface by hand. The potentials have no explicit long-range electrostatics. PET-MAD's energies favour large dipoles more than r²SCAN's do, so it probably exaggerates differences between layers. The slab's free faces can set its gap. The melt's height is fixed by an assumed volume for each oxide, which the added thickness mostly repeats.", "note": "This is one small glass. Its step scatters from glass to glass by 0.6 to 1.2 V, depending on the layer, so only the mean of many is a prediction. A state's shares are as our DFT code divides it among the atoms, and another division would give other shares.", "caution": "Some of these results are doubtful; see the notes after them.", "zero_of_the_shifts": "The blank only adds HfO₂ to HfO₂, which should shift nothing, yet its vacuum step lies 0.26 ± 0.05 V from that of the stack with no layer, for an unknown cause. So the zero of these shifts is unsure by about that much, and those from the blank were mostly more negative than the measured ones. This layer's mean shift is negative from the blank and positive from the stack with no layer, so the calculation doesn't show which way it moves a threshold.", "threshold_shift_of_all_cells_V": {"mean": -0.171, "standard_error": 0.075, "cells": 128, "mean_from_the_stack_with_no_layer": 0.094}, "r2SCAN": {"vacuum_step_hafnia_less_silica_eV": -0.385, "slab_gap_eV": 3.302, "highest_filled_state_shares": {"Si": 0.0, "O": 0.95, "Hf": 0.05, "Tm": 0.0, "In": 0.0}, "lowest_empty_state_shares": {"Si": 0.03, "O": 0.56, "Hf": 0.06, "Tm": 0.02, "In": 0.34}, "threshold_shift_V": -1.143, "largest_force_left_eV_per_angstrom": 0.113, "dopants": {"In": {"effective_coordination_number": 4.09, "oxygen_bond_angstrom": 2.097, "share_of_its_oxygens_on_Si": 0.17, "share_of_its_oxygens_on_Hf": 0.83}, "Tm": {"effective_coordination_number": 5.54, "oxygen_bond_angstrom": 2.225, "share_of_its_oxygens_on_Si": 0.35, "share_of_its_oxygens_on_Hf": 0.77}}, "Si_O_Si_bridges": 43, "oxygens_on_one_Si": 10, "O_O_bonds": 0}, "structure_from_the_learned_potentials": {"cell_angstrom": [10.5, 10.5, 29.0], "elements": "Si O O O O O O O O O Si O Si O O Si Si Si O O O O Si O O O O O Si O O Si O O O Si Si O O O O O O O O Si O Si O O Si Si Si O Si Si Si Si O O Si O O Si O O O Si O O Si O O O Hf Hf Hf O O Hf Hf O O O O Hf O O O Hf O O Hf O O O Hf O O Hf Hf Hf O Hf O O O O Hf O Hf O O O Hf Hf O O O O Hf O Hf O Hf O O O O Hf O O O O O O O Hf O O O O Hf Hf O Tm Tm O O In O O O Tm O O O In O Tm Tm O O Tm", "tags": "10111111100010110000100100100100111111000100100010111111100011001100011121121111111122221112121212122121122122222111212221212212122211211121122211111111111111111111", "positions_angstrom": [[6.628, 4.196, 11.661], [1.604, 3.578, 8.624], [9.038, 1.722, 9.389], [10.044, 3.821, 10.396], [7.729, 5.44, 12.16], [8.061, 9.881, 10.064], [7.001, 10.314, 12.653], [5.904, 4.75, 10.313], [5.485, 9.577, 10.633], [5.848, 6.997, 8.987], [1.526, 3.075, 7.091], [8.261, 9.441, 5.36], [6.151, 0.032, 14.066], [1.726, 1.472, 7.026], [9.749, 7.014, 11.971], [0.465, 8.099, 11.844], [8.939, 3.014, 6.006], [4.393, 4.19, 7.033], [9.164, 0.213, 7.483], [5.529, 4.785, 5.974], [3.79, 1.067, 10.394], [5.599, 0.946, 6.188], [9.341, 0.075, 5.865], [0.395, 9.092, 13.084], [7.541, 5.536, 7.544], [2.897, 3.779, 6.427], [3.053, 8.721, 15.422], [0.413, 10.182, 5.603], [8.28, 0.438, 8.803], [1.987, 7.495, 12.1], [4.138, 5.215, 8.266], [7.196, 8.347, 5.992], [1.562, 5.445, 10.515], [7.275, 7.975, 11.686], [1.286, 0.648, 9.796], [9.11, 2.527, 10.772], [1.486, 9.574, 9.455], [9.726, 2.481, 17.14], [1.435, 9.415, 7.843], [3.192, 10.084, 5.955], [8.231, 4.339, 5.302], [8.04, 9.611, 17.941], [5.116, 2.912, 7.729], [6.744, 0.899, 8.518], [8.379, 6.637, 9.74], [7.1, 5.345, 5.984], [7.702, 2.66, 7.03], [7.386, 6.855, 8.488], [2.967, 9.145, 10.007], [7.171, 6.848, 5.304], [1.123, 3.94, 10.116], [4.922, 5.797, 9.565], [2.249, 1.344, 10.928], [7.627, 3.037, 11.193], [4.253, 10.13, 9.77], [8.279, 6.775, 11.338], [6.975, 9.507, 11.237], [1.708, 10.411, 6.587], [7.702, 8.119, 7.521], [9.097, 1.572, 5.214], [1.807, 4.399, 13.824], [2.882, 5.206, 12.879], [4.488, 10.1, 8.184], [6.295, 1.896, 7.326], [0.434, 8.677, 10.315], [9.685, 1.598, 11.898], [5.653, 8.899, 6.01], [4.717, 10.113, 6.575], [10.487, 3.394, 6.517], [1.989, 2.931, 11.045], [2.618, 6.086, 11.55], [3.959, 6.386, 10.719], [4.874, 5.986, 23.786], [2.687, 6.891, 17.576], [3.237, 5.113, 16.789], [6.312, 9.489, 22.259], [8.153, 8.831, 16.108], [1.77, 4.81, 15.411], [6.957, 1.602, 17.562], [10.347, 3.237, 18.807], [2.79, 7.641, 19.492], [6.764, 4.322, 17.86], [7.812, 4.06, 15.212], [4.232, 4.654, 18.544], [2.432, 5.988, 23.734], [1.062, 2.488, 22.254], [10.124, 9.488, 23.786], [5.198, 0.739, 21.968], [6.563, 5.97, 20.179], [8.266, 2.055, 15.787], [1.425, 0.929, 17.569], [10.446, 7.738, 21.971], [7.696, 0.801, 19.451], [5.199, 7.737, 21.972], [10.398, 8.765, 16.917], [10.448, 4.239, 21.97], [1.69, 9.65, 16.604], [2.432, 2.488, 23.727], [1.894, 5.898, 20.038], [8.978, 4.236, 23.363], [6.315, 2.488, 22.264], [2.76, 4.011, 19.703], [10.124, 5.987, 23.785], [9.914, 8.944, 18.897], [3.096, 9.462, 18.099], [5.198, 4.236, 21.971], [2.474, 0.735, 21.772], [8.356, 6.858, 15.214], [1.063, 5.988, 22.26], [2.432, 9.491, 23.732], [3.726, 4.235, 23.36], [7.683, 2.49, 23.742], [7.726, 4.233, 21.779], [1.525, 0.363, 14.986], [5.36, 2.842, 18.06], [7.668, 4.32, 19.682], [7.726, 0.743, 21.779], [1.283, 2.535, 20.135], [7.725, 7.737, 21.778], [4.873, 9.487, 23.783], [3.726, 0.736, 23.357], [6.345, 2.584, 19.999], [6.312, 5.986, 22.261], [6.338, 9.322, 15.163], [3.727, 7.736, 23.361], [7.682, 9.491, 23.732], [8.802, 2.551, 19.827], [2.476, 4.239, 21.773], [9.542, 0.164, 19.654], [8.977, 7.737, 23.362], [10.126, 2.486, 23.783], [10.446, 0.737, 21.968], [9.404, 4.9, 18.948], [9.953, 2.389, 14.69], [4.873, 2.485, 23.786], [3.791, 2.189, 19.19], [8.818, 7.471, 19.357], [6.852, 7.819, 19.372], [7.683, 5.989, 23.734], [2.418, 2.896, 14.021], [6.543, 9.671, 20.131], [2.475, 7.737, 21.777], [1.063, 9.488, 22.258], [8.978, 0.737, 23.362], [6.542, 1.511, 14.656], [4.598, 2.574, 14.161], [10.3, 0.624, 13.544], [5.638, 3.794, 12.825], [4.727, 7.733, 19.122], [9.098, 5.229, 14.08], [1.723, 3.891, 17.906], [4.563, 0.302, 13.716], [0.336, 4.718, 13.24], [1.182, 2.411, 15.971], [6.725, 7.552, 17.285], [4.344, 3.185, 16.254], [1.954, 0.654, 12.33], [6.849, 5.657, 16.258], [4.8, 6.079, 15.969], [4.552, 8.069, 16.879], [2.709, 9.628, 13.553], [8.78, 0.05, 15.217], [1.29, 9.115, 19.92], [2.378, 0.642, 19.447]]}, "structure_after_r2SCAN": {"cell_angstrom": [10.5, 10.5, 29.0], "elements": "Si O O O O O O O O O Si O Si O O Si Si Si O O O O Si O O O O O Si O O Si O O O Si Si O O O O O O O O Si O Si O O Si Si Si O Si Si Si Si O O Si O O Si O O O Si O O Si O O O Hf Hf Hf O O Hf Hf O O O O Hf O O O Hf O O Hf O O O Hf O O Hf Hf Hf O Hf O O O O Hf O Hf O O O Hf Hf O O O O Hf O Hf O Hf O O O O Hf O O O O O O O Hf O O O O Hf Hf O Tm Tm O O In O O O Tm O O O In O Tm Tm O O Tm", "tags": "10111111100010110000100100100100111111000100100010111111100011001100011121121111111122221112121212122121122122222111212221212212122211211121122211111111111111111111", "positions_angstrom": [[6.723, 4.214, 11.62], [1.604, 3.578, 8.624], [9.062, 1.715, 9.365], [10.08, 3.835, 10.391], [7.841, 5.418, 12.092], [8.091, 9.846, 10.019], [7.18, 10.284, 12.616], [5.938, 4.749, 10.291], [5.529, 9.593, 10.657], [5.848, 6.997, 8.987], [1.526, 3.075, 7.091], [8.261, 9.441, 5.36], [6.393, 0.022, 14.053], [1.726, 1.472, 7.026], [9.817, 7.032, 11.945], [0.54, 8.113, 11.849], [8.939, 3.014, 6.006], [4.393, 4.19, 7.033], [9.164, 0.213, 7.483], [5.529, 4.785, 5.974], [3.876, 1.117, 10.342], [5.599, 0.946, 6.188], [9.341, 0.075, 5.865], [0.515, 9.088, 13.097], [7.541, 5.536, 7.544], [2.897, 3.779, 6.427], [3.369, 8.714, 15.307], [0.413, 10.182, 5.603], [8.28, 0.438, 8.803], [2.056, 7.493, 12.073], [4.138, 5.215, 8.266], [7.196, 8.347, 5.992], [1.617, 5.461, 10.481], [7.309, 7.94, 11.65], [1.36, 0.687, 9.763], [9.157, 2.527, 10.744], [1.528, 9.604, 9.456], [10.058, 2.445, 17.068], [1.435, 9.415, 7.843], [3.192, 10.084, 5.955], [8.231, 4.339, 5.302], [8.442, 9.659, 17.824], [5.116, 2.912, 7.729], [6.744, 0.899, 8.518], [8.427, 6.654, 9.701], [7.1, 5.345, 5.984], [7.702, 2.66, 7.03], [7.386, 6.855, 8.488], [3.009, 9.188, 10.03], [7.171, 6.848, 5.304], [1.158, 3.956, 10.12], [4.947, 5.788, 9.553], [2.337, 1.378, 10.885], [7.665, 3.017, 11.133], [4.31, 10.15, 9.776], [8.35, 6.768, 11.306], [7.04, 9.481, 11.219], [1.708, 10.411, 6.587], [7.702, 8.119, 7.521], [9.097, 1.572, 5.214], [2.068, 4.409, 13.757], [3.1, 5.225, 12.784], [4.488, 10.1, 8.184], [6.295, 1.896, 7.326], [0.484, 8.717, 10.329], [9.763, 1.605, 11.856], [5.653, 8.899, 6.01], [4.717, 10.113, 6.575], [10.487, 3.394, 6.517], [2.051, 2.955, 11.029], [2.689, 6.101, 11.5], [3.999, 6.456, 10.657], [5.315, 5.988, 23.692], [3.046, 6.92, 17.479], [3.573, 5.14, 16.71], [6.754, 9.491, 22.165], [8.529, 8.847, 16.022], [2.095, 4.854, 15.325], [7.301, 1.609, 17.464], [10.727, 3.202, 18.72], [3.18, 7.639, 19.392], [7.152, 4.332, 17.777], [8.086, 4.056, 15.125], [4.604, 4.683, 18.453], [2.874, 5.99, 23.64], [1.504, 2.49, 22.16], [10.566, 9.49, 23.692], [5.639, 0.741, 21.874], [6.975, 5.969, 20.084], [8.568, 2.074, 15.726], [1.783, 0.932, 17.494], [10.888, 7.74, 21.877], [8.097, 0.795, 19.363], [5.64, 7.739, 21.878], [10.758, 8.776, 16.791], [10.89, 4.241, 21.876], [2.05, 9.659, 16.518], [2.874, 2.49, 23.633], [2.298, 5.902, 19.948], [9.42, 4.238, 23.269], [6.757, 2.49, 22.17], [3.142, 4.016, 19.61], [10.566, 5.989, 23.691], [10.298, 8.946, 18.785], [3.518, 9.503, 17.955], [5.639, 4.239, 21.877], [2.915, 0.738, 21.678], [8.693, 6.874, 15.13], [1.505, 5.991, 22.166], [2.874, 9.494, 23.638], [4.167, 4.238, 23.266], [8.124, 2.493, 23.648], [8.167, 4.235, 21.685], [1.841, 0.364, 14.906], [5.733, 2.869, 17.993], [8.081, 4.321, 19.597], [8.167, 0.745, 21.685], [1.689, 2.529, 20.041], [8.166, 7.74, 21.684], [5.314, 9.489, 23.689], [4.168, 0.738, 23.263], [6.745, 2.602, 19.9], [6.754, 5.989, 22.167], [6.618, 9.327, 15.155], [4.168, 7.738, 23.267], [8.124, 9.493, 23.638], [9.196, 2.542, 19.749], [2.917, 4.241, 21.679], [9.933, 0.142, 19.585], [9.419, 7.739, 23.268], [10.568, 2.488, 23.689], [10.888, 0.739, 21.874], [9.818, 4.878, 18.864], [10.264, 2.442, 14.632], [5.315, 2.487, 23.692], [4.187, 2.204, 19.122], [9.194, 7.479, 19.206], [7.222, 7.812, 19.29], [8.124, 5.991, 23.64], [2.668, 2.903, 13.936], [6.947, 9.677, 20.035], [2.917, 7.739, 21.683], [1.504, 9.49, 22.164], [9.42, 0.739, 23.268], [6.801, 1.504, 14.61], [4.85, 2.548, 14.153], [10.57, 0.681, 13.478], [5.766, 3.829, 12.809], [5.112, 7.752, 19.006], [9.386, 5.22, 14.03], [2.095, 3.891, 17.81], [4.8, 0.277, 13.703], [0.608, 4.75, 13.156], [1.516, 2.419, 15.91], [7.108, 7.578, 17.202], [4.634, 3.181, 16.211], [2.088, 0.643, 12.272], [7.175, 5.681, 16.188], [5.135, 6.094, 15.88], [4.931, 8.124, 16.755], [2.949, 9.593, 13.452], [9.066, 0.088, 15.118], [1.699, 9.108, 19.795], [2.788, 0.642, 19.356]]}, "notes_on_the_results": {"known_limit": "Where our DFT code holds a lanthanide's 4f shell in the core, it uses pslibrary's PAW files with an added f projector. That projector was set by agreement with VASP, so a repeat in VASP isn't wholly independent. "}, "run_times": ["melt and quench of 2 cells with the learned potential PET-MAD, 64 runs (164 atoms): 2,062 to 6,628 s each on 4 vCPUs (AMD EPYC, Intel Xeon).", "r²SCAN relaxation in our DFT code, 128 runs (164 atoms): 166 to 1,168 s each on 16 vCPUs (AMD EPYC, Intel Xeon).", "HSE06 single point in our DFT code, 4 runs (164 atoms): 522 to 1,091 s each on 16 vCPUs (AMD EPYC, Intel Xeon)."]}